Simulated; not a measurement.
{"material": "amorphous Ti₅₁Ba₄₉ oxide", "nominal_atomic_percent": {"Ba": 19.52, "O": 60.16, "Ti": 20.32}, "how_its_cells_were_made": "The learned potential PET-MAD-S 1.6 cooled 6 melts of about 98 atoms (starting temperature 3700 to 4200 K) at 81 to 93 K/ps, with its pressure corrected to DFT's, to 45% of their starting temperature, and then to 300 K in a few ps. VASP, in r²SCAN+rVV10 without spin, then relaxed each glass's atoms and volume at 0 K. Springs kept the hot anions from pairing. So fast a quench leaves more disorder than a real glass has, and the composition may really crystallise or unmix.", "cell": "Number 3 of 6. One cell's values scatter about the glass's.", "atoms_in_the_cell": {"Ba": 20, "O": 60, "Ti": 20}, "structure": {"method": "A learned potential's quench, last relaxed in r²SCAN+rVV10 by our DFT code.", "cubic_cell_side_angstrom": 11.838, "positions_angstrom": {"Ba": [[3.57, 5.23, 8.25], [8.44, 1.29, 10.88], [8.96, 0.86, 5.96], [0.81, 4.11, 6.01], [5.37, 2.15, 1.5], [0.3, 1.67, 1.1], [4.67, 1.87, 5.63], [10.83, 9.48, 11.29], [8.86, 7.04, 9.01], [2.93, 11.82, 11.3], [11.82, 5.88, 2.01], [6.32, 9.91, 0.23], [6.2, 5.35, 11.08], [4.93, 6.88, 2.47], [1.15, 0.49, 4.59], [7.27, 4.54, 4.51], [4.02, 10.01, 7.76], [7.2, 8.93, 5.48], [10.34, 9.24, 3.46], [1.85, 7.86, 5.11]], "O": [[2.6, 10.27, 4.01], [0.47, 1.37, 7.16], [5.69, 11.03, 4.89], [9.74, 1.76, 8.24], [0.94, 9.17, 7.5], [8.33, 10.4, 10.23], [6.78, 0.32, 8.36], [3.74, 4.6, 10.72], [9.22, 4.23, 9.47], [8.5, 6.82, 4.97], [11.2, 10.65, 5.67], [10.04, 7.76, 1.41], [10.45, 0.99, 3.68], [3.9, 0.66, 8.88], [7.6, 5.6, 1.6], [5.12, 11.47, 2.48], [2.69, 7.67, 9.34], [7.25, 8.41, 2.26], [7.48, 0.37, 1.63], [1.92, 9.11, 0.09], [10.18, 11.27, 1.24], [2.62, 4.99, 1.66], [4.94, 4.25, 3.19], [10.04, 4.61, 0.13], [2.87, 2.38, 0.55], [10.24, 8.21, 6.76], [8.05, 3.44, 6.94], [11.56, 3.66, 8.64], [6.84, 1.69, 4.05], [7.82, 7.6, 11.39], [5.65, 0.72, 11.06], [11.42, 6.6, 4.58], [9.55, 2.23, 1.68], [3.89, 9.25, 2.02], [5.43, 4.21, 6.56], [8.97, 10.41, 7.29], [1.34, 6.34, 7.34], [9.39, 4.37, 3.04], [6.56, 9.21, 8.05], [7.4, 3.26, 0.36], [4.71, 8.5, 4.57], [0.88, 8.47, 2.7], [10.3, 3.09, 5.44], [2.81, 2.57, 4.07], [11.4, 7.59, 9.59], [2.82, 2.93, 7.39], [5.94, 3.02, 9.22], [11.12, 11.13, 8.76], [4.21, 9.8, 10.37], [1.34, 1.05, 9.56], [4.57, 7.38, 11.78], [10.9, 2.04, 10.65], [2.86, 0.19, 6.56], [8.38, 11.07, 3.77], [10.08, 5.36, 7.05], [6.63, 5.74, 8.56], [1.41, 11.3, 1.73], [0.76, 4.21, 11.36], [0.22, 3.39, 3.19], [2.65, 5.47, 4.49]], "Ti": [[9.21, 0.43, 2.31], [3.14, 4.2, 3.36], [7.68, 10.51, 8.56], [8.27, 7.32, 1.26], [11.46, 1.1, 8.77], [2.28, 1.31, 7.87], [0.99, 7.64, 8.52], [3.34, 8.36, 10.96], [11.03, 3.82, 10.4], [6.61, 4.1, 7.86], [8.76, 4.03, 1.25], [10.42, 2.92, 3.65], [5.52, 1.23, 9.38], [9.75, 3.65, 7.85], [10.96, 9.93, 7.21], [6.68, 11.84, 3.47], [4.34, 10.07, 3.7], [10.1, 6.66, 5.77], [2.54, 4.07, 0.05], [2.02, 9.63, 1.97]]}}, "density": {"method": "The volume that VASP's r²SCAN+rVV10 gave after the learned potential's quench.", "known_error": "It was 4% from the measured density (root mean square) in 45 oxide glasses and dense films.", "g_per_cm3": 4.67}, "thermal_conductivity": {"method": "Calculated by the harmonic theory of Allen and Feldman, in r²SCAN+rVV10 without spin, by our plane-wave PAW DFT code. That relaxed the cell's atoms again at its volume, to 0.003 eV/Å, and found its force constants by perturbation theory, at 500 eV and Γ. They were interpolated to 4×4×4 wavevectors, with the long-ranged forces of the Born charges. A mode's diffusivity sums its couplings to the others by the heat flux, and we gave that sum's delta function a Gaussian's standard deviation of 0.9 meV, which is four spacings of the lower half of the modes. The modes have Bose–Einstein statistics, and the structure is frozen at every temperature. Anharmonicity, the long free paths of sound waves, any electrons' heat and a film's interfaces are left out.", "known_error": "It usually reads low, and it failed its check on films. For about 55 bulk oxide glasses at room temperature, it gave a median 0.8 of the measured value, and 0.65 to 1.1 for eight in ten. About a quarter of those were measured as diffusivities, which we multiplied by our own heat capacities. For 19 oxide and nitride films the median was 0.8 too, but that range was 0.5 to 1.6, and it predicted the changes between one laboratory's films no better than assuming none. In–Zn and In–Ga–Zn oxides read 0.45 to 0.75, and no oxide of Hf or Zr could be checked. Other temperatures are nearly unchecked, and the cold values can be much lower still, as Si₃N₄'s was at 100 K.", "cautions": ["Some of these results are doubtful; see the notes after them."], "at_300_k_w_per_m_k": 0.544, "along_x_y_and_z_at_300_k_w_per_m_k": [0.612, 0.52, 0.501], "by_temperature_w_per_m_k": {"100 K": 0.337, "150 K": 0.42, "200 K": 0.476, "250 K": 0.516, "300 K": 0.544, "400 K": 0.581, "500 K": 0.603, "600 K": 0.616}, "notes_on_the_results": {"cautions": ["In this cell, some interpolated modes away from Γ are imaginary, and are left out."]}}, "dielectric_response": {"method": "Perturbation theory in r²SCAN+rVV10 by our DFT code, on a shifted 2×2×2 mesh, with the ions' part from the harmonic modes at Γ. One soft mode can dominate that part in a cell.", "known_error": "These weren't themselves checked against measurements. In 356 oxide cells both constants were a median 2% above those of a method in VASP, whose static constant erred by about 25% against measured oxides. That one was 1.6 to 1.8 times too high for five of nine films with much La or Zr, and only 0.4 to 0.6 of the four highest measured constants, those of Nb₂O₅, SrTa₂O₆, LaLuO₃ and a bismuth borate.", "electronic_dielectric_constant": 3.73, "static_dielectric_constant": 15.2, "mean_born_charges_e": {"Ba": 2.78, "O": -2.23, "Ti": 3.9}}, "run_times": ["r²SCAN+rVV10 relaxation, perturbation theory with a field and Allen–Feldman sums in our DFT code (100 atoms): 686 s on 16 vCPUs (AMD EPYC)."]}